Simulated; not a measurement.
{"formula": "PdCuZnAl", "space_group": "P4mm", "property": "optical response and colour of a metal", "method": {"name": "r²SCAN", "program": "dft", "known_error": "In our tests on 21 metals, its reflectance near 633 nm missed the measured one by 4 percentage points in the median, but by 19 to 28 in copper, TiN and AuAl₂, and in an earlier test by 38 in VN."}, "notes": ["The spectrum is that of independent particles, without local fields or spin–orbit coupling. The free electrons' damping isn't calculated, but taken as 0.1 eV. The transitions between bands are smeared by 0.1 eV, and their lifetimes, which would smooth peaks and dips, are left out.", "A reflectance is a flat surface's at normal incidence, and the colour is that of its mirror reflection in daylight. They and ε are means over polarisations. The film is free-standing and has that mean ε, and the sunlight is AM1.5G. The sphere is far smaller than the wavelength, and a value for a range is a mean over photon energy. The dip is the lowest clear local minimum from 390 to 750 nm, and its place is only rough.", "r²SCAN puts the filled d bands of Cu too high, so any transitions from them begin too low, in a true metal by some tenths of an eV.", "The lowest plasmon is taken as the first energy at which ε₁ rises through zero with an ε₂ under 2, or under 5 if that zero is sharp. The strongest peak of energy loss can lie far higher. Over 8 eV ε₁ often grazes zero, so the plasmon can be many eV wide, and another zero could have counted. Its energy hasn't been tested against measurement."], "structure": {"cell": {"a": 3.008, "c": 5.921}, "sites": [["Pd", "1a", 0, 0, 0], ["Cu", "1a", 0, 0, 0.49], ["Zn", "1b", 0.5, 0.5, 0.7262], ["Al", "1b", 0.5, 0.5, 0.2456]], "relaxed_in": "r²SCAN", "starting_structure": "a calculated one from the Alexandria database"}, "values": {"unscreened_plasma_energy_of_free_electrons_eV": 8.07, "least_unscreened_plasma_energy_over_polarisations_eV": 7.91, "polarisation_of_plasmon_and_onset": "none, as they are those of the mean ε", "lowest_plasmon_eV": 15.74, "interband_onset_eV": null, "reflectance_percent": {"450 nm": 38, "550 nm": 74, "633 nm": 81, "650 nm": 81}, "permittivity_at_633_nm": {"ε1": -15, "ε2": 7.6}, "dip_in_reflectance": {"wavelength_nm": 470, "reflectance_percent": 37}, "interband_ε2": {"0.5 eV": 19, "0.75 eV": 16, "1 eV": 17, "1.25 eV": 20, "1.5 eV": 16, "2 eV": 6.4, "3 eV": 9.3, "5 eV": 6.4}, "plasmonic_quality_−ε1/ε2_at_633_nm": 2.0, "colour_CIELAB": {"L*": 88, "a*": -1, "b*": 31, "C*": 31}, "sunlight_absorbed_by_an_opaque_piece_percent": 25, "daylight_through_a_10_nm_film_percent": 48, "width_of_hyperbolic_range_eV": 0.0, "absorption_of_a_small_sphere_in_water_um2_per_um3": {"400 to 700 nm": 27, "700 to 1350 nm": 2.7}, "mean_interband_ε2_from_800_to_2500_nm": 17}, "ground_state": {"method": "r²SCAN", "program": "dft", "energy_above_hull_meV_per_atom": 46, "magnetic_order": "none"}, "notes_on_the_results": {"notes": ["The free electrons' plasma energy is 8.07 eV (8.2 across c and 7.9 along c). The mean ε₁ first rises through zero at 2.74 eV, but with an ε₂ of 7.4 that is too damped to count as a plasmon. The lowest zero that is sharp, or has little loss, is the plasmon at 15.74 eV. By axis, the lowest plasmons are: none under 8 eV across c and 2.57 eV along c.", "Up to 8 eV, the mean ε₂ of the transitions between bands has local peaks of 20 at 1.2 eV and 9.8 at 3.3 eV. It is already over 1 at 0.3 eV, the lowest energy that is looked at, so no onset is given. A clear window, in which it stays under 1 just above the plasmon, is looked for only where the plasmon lies under 5 eV.", "At 633 nm, by axis, ε is −14 + 9.0i across c and −16 + 4.9i along c. Depending on the polarisation, it reflects 77% across c and 88% along c, a contrast of 10 points by the unrounded values.", "Between 0.5 and 5 eV, a small sphere of it in water absorbs with its most prominent peak at 2.44 eV, where its cross-section for each volume is 63 μm² per μm³ and ε is −3.5 + 2.4i for the polarisation that absorbs most. By 5 eV that cross-section has risen further, to 77. The sphere's plasmon needs ε₁ near −3.5 and a small ε₂.", "From 2.58 eV to 3.44 eV, ε₁ is negative for one polarisation and positive for another. But to count as hyperbolic it has to be larger in size than ε₂ in both, and no such range is 0.05 eV wide. Within that stretch it comes nearest at 2.63 eV, where ε is −2.2 + 7.1i across c and 1.4 + 4.0i along c."]}, "run_times": {"this_property": ["r²SCAN single point with independent-particle optics (4 atoms, 1,000 k-points, 50 bands, k·p interpolation between the k-points): 49 s on 4 vCPUs (AMD EPYC)."]}}